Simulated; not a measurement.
{"formula": "GdMoO4Cl", "space_group": "C2/m", "property": "surface energy and band edges", "of": {"face": "(1 1 0)", "termination": "Cl, with O at 0.61 Å beneath it as cut"}, "method": {"name": "r²SCAN on a slab, with HSE06 for the band edges that are marked so", "program": "dft", "known_error": "Magnets with a gap are untested, and on ten faces of other crystals ionisation energies were on average 0.8 eV too low in r²SCAN and 0.4 eV off in HSE06, and up to 1.7 and 1.1 too low."}, "notes": ["The slab was started in the crystal's magnetic order, and no other was tried at the face.", "The band edges are the crystal's own, and leave out the face's states in the gap.", "The moments are sizes, for each element's outermost atoms, however deep those lie. Each is within a sphere whose radius is about 0.4 of its atom's shortest bond, so a change in that bond at the face changes the value by that alone.", "The cut parts a slightly buckled plane of atoms, and a face that ends in the whole plane can have very different values.", "The cut breaks 4.7 Gd–Cl (2.78 Å) and 4.7 Gd–O (2.33 Å) bonds per nm², for the two new faces together.", "The slab's atoms weren't shaken in DFT, so any distortion that orders the orbitals at the face may have been missed. In our tests with a U on six faces whose ions have a choice of orbitals, shaking lowered two surface energies, by 12 and 23%.", "The slab is bare and stoichiometric. A learned potential (PET-OMat, with Tb for Gd) chose its cut and starting positions, from which r²SCAN relaxed it, with its middle held. A reconstruction may have been missed.", "The remaining notes are on the crystal's structure and ground state.", "In a wide-gap oxide of Ti, V, Nb, Ta, Mo or W, the gap in r²SCAN is typically 0 to 15% below the measured edge of absorption, by our tests.", "r²SCAN can choose the wrong magnetic order, or give one to a crystal that really has none."], "caution": "Some of these results are doubtful; see the notes after them.", "structure": {"cell": {"a": 10.321, "b": 7.327, "c": 6.891, "beta": 107.05}, "sites": [["Gd", "4i", 0.2225, 0, 0.113], ["Mo", "4i", 0.3627, 0, 0.7324], ["O", "4i", 0.2951, 0, 0.4693], ["O", "4i", 0.4602, 0, 0.203], ["O", "8j", 0.1978, 0.3124, 0.1526], ["Cl", "4i", 0.0105, 0, 0.7632]], "relaxed_in": "r²SCAN", "starting_structure": "a calculated one from the Materials Project", "slab": {"atoms": 42, "thickness_A": 17.6, "surface_cell": {"a": 6.33, "b": 6.89, "gamma": 103.8}}}, "values": {"surface_energy_J_per_m2": 0.49, "ionisation_energy_eV": 8.58, "electron_affinity_eV": 5.52, "ionisation_energy_hse06_eV": 9.21, "electron_affinity_hse06_eV": 5.29, "gap_at_face_eV": 2.82, "filled_surface_states_above_valence_top_eV": 0.24, "tensile_surface_stress_averaged_over_directions_N_per_m": 0.2, "outer_atoms_move_out_from_slab_middle_A": {"Cl": 0.55}, "moment_within_spheres_of_topmost_atoms_μB": {"Gd": 6.86}, "their_moment_within_spheres_in_the_crystal_μB": {"Gd": 6.88}}, "ground_state": {"method": "r²SCAN", "program": "dft", "energy_above_hull_meV_per_atom": 0, "magnetic_order": "antiferromagnetic", "kind_of_order_is_decided_in_this_method": false}, "notes_on_the_results": {"notes": ["Relaxing moves Cl atoms by up to 1.8 Å, so the values are of a face that has rearranged, and may no longer end as it was cut.", "The remaining notes are on the crystal's structure and ground state.", "The magnetic order is undecided, since the lowest states are too close to rank with confidence.", "The gap depends on the order: in r²SCAN and on the same k-points, another state, with a net moment of 7.0 μB per formula unit, has a gap that is 0.07 eV narrower."]}, "run_times": {"this_property": ["The learned potential PET-OMat, first guess at the structure, which DFT may not use (14 atoms): 11 s on 4 vCPUs (AMD EPYC).", "The learned potential PET-OMat, screening and relaxations of candidate slabs, 3 runs (at most 96 atoms): from 2.2 min (1 face) to 9.4 min (13 faces) on 16 vCPUs (AMD EPYC), summing to 14 min.", "r²SCAN relaxation in a fixed cell, 8 runs (9 k-points, spin-polarised, cell with vacuum): from 39 s (28 atoms, 6 steps) to 2.5 min (70 atoms, 9 steps) on 16 vCPUs (AMD EPYC), summing to 9.3 min.", "r²SCAN single point, 10 runs (spin-polarised, cell with vacuum): from 19 s (28 atoms, 4 k-points) to 62 s (70 atoms, 9 k-points) on 16 vCPUs (AMD EPYC), summing to 6.0 min.", "r²SCAN single point, 5 runs (spin-polarised): from 24 s (14 atoms, 4×4×4 k-mesh) to 42 s (14 atoms, 60 k-points) on 4 vCPUs (AMD EPYC), summing to 2.8 min.", "r²SCAN single point with band energies, 4 runs (spin-polarised, cell with vacuum): from 64 s (42 atoms, 16 k-points, bands at 13 k-points) to 2.5 min (70 atoms, 9 k-points, bands at 16 k-points) on 16 vCPUs (AMD EPYC), summing to 6.6 min.", "r²SCAN single point with band energies, 2 runs (14 atoms, bands at 1 k-point, spin-polarised): 13 s (3×3×3 k-mesh) and 14 s (30 k-points) on 4 vCPUs (AMD EPYC).", "HSE06 single point with band energies (14 atoms, 3×3×3 k-mesh, bands at 5 k-points, spin-polarised): 41 s on 16 vCPUs (AMD EPYC).", "HSE06 single point, 4 runs (4 k-points, spin-polarised, cell with vacuum): from 48 s (28 atoms) to 77 s (42 atoms) on 16 vCPUs (AMD EPYC), summing to 4.4 min.", "Together these used 11 vCPU-hours.", "These runs were for 4 cuts of its faces together."]}}